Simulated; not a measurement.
{"title": "First ligand exchange, on α-quartz SiO₂(0001) with 9.7 geminal silanols per nm²: InMe₃ binds at O–H and loses Me as CH₄", "sort": "first ligand exchange", "process": "Steps of this sort occur in a precursor's half-cycle of atomic layer deposition. These molecules and this surface are one of many combinations that were calculated for comparison, and need not be a working process.", "equation": "O–H* + InMe₃ → O–InMe₂* + CH₄", "notation": "A star marks what is bound to the surface. Me is methyl.", "surface": "α-quartz SiO₂(0001) with 9.7 geminal silanols per nm²", "molecules": ["InMe₃, trimethylindium (TMIn)", "CH₄, methane"], "series": [{"series": "on several surfaces: InMe₃ binds at X–H and loses Me as CH₄", "what_changes": "the surface", "here": "α-quartz SiO₂(0001) with 9.7 geminal silanols per nm²"}, {"series": "on α-quartz SiO₂(0001) with 9.7 geminal silanols per nm²: MMe₃ binds at O–H and loses Me as CH₄", "what_changes": "the central atom M", "here": "In"}], "method": {"slab": "The slab was cut from the bulk crystal, with five planes of Si. Its lowest layers are held at the bulk's places, and their cut bonds are capped with OH. Its top was annealed with the learned potential PET-MAD-S 1.6, and r²SCAN+rVV10 then chose among several forms. The cell has r²SCAN+rVV10's own lattice constants. For this record DFT relaxed all but the 56 held atoms of the slab's 147 (Si₃₅H₂₈O₈₄), in a periodic cell of 12.88 by 12.88 Å at 120° (1.44 nm²) that is 27.5 Å high.", "dft": "Plane-wave PAW DFT in our DFT code, with a cutoff of 540 eV (around which the plane waves fade out), the Γ point alone, Gaussian smearing of 0.01 eV and a dipole correction. Each gas is one molecule in a box, at the same cutoff. Structures were converged on r²SCAN+rVV10's own forces, to 0.03 eV/Å unless a doubt says otherwise, by our optimiser, in which a learned potential only chooses the next point. Each energy is then a single point with a search for lower electronic states, magnetic ones included. The values in HSE06-D3(BJ), rev-vdW-DF2, RPBE and ωB97M-V are such single points on r²SCAN+rVV10's structures, and not those methods' own minima or saddles. RPBE has no dispersion term, so can put a state that dispersion binds, as it does a large adsorbed molecule, far too high.", "search": "Paths were searched with the potential PET-MAD (PET-MAD-S 1.6, learned from r²SCAN without spin), with D3(BJ) added. From 16 choices of reacting atoms it relaxed 223 poses with the bonds half made, tried to climb from 32 of them to saddles, and drove the bonds from 20 other starts, and found 48 paths, repeats included. The choices were of these sorts: at an OH bonded to one Si, with that group's own hydrogen; at an OH bonded to one Si, with the proton of a neighbour, an OH bonded to one Si; at an OH bonded to one Si, with that group's own hydrogen, from a start that also touches an OH bonded to one Si. A second learned potential made 178 further searches for saddles and relaxed 200 poses of the adsorbed gas. 8 of the lowest paths were then tried in DFT. The record gives one that runs downhill from the gas if there is one, and otherwise the lowest, preferring those without side reactions. Each saddle has a negative curvature in DFT, and was followed down on both sides. A lower path, or another reaction altogether, may exist. Any barrier between the gas and the path's start wasn't searched for in DFT.", "clusters": "A value “on a cluster” is the slab's in ωB97M-V, plus the named method's less ωB97M-V's on C3H17InO2Si2, which is cut from each structure around the reacting atoms, with H on its 6 cut bonds. A gas is its own cluster. Those runs are our DFT code's, all-electron and scalar-relativistic, with the functionals in x2c-TZVPPall with added diffuse functions, and with no counterpoise correction. CCSD(T) is on restricted Hartree–Fock orbitals, with a frozen core and frozen natural orbitals, in x2c-TZVPPall, and MP2 adds the step to x2c-QZVPPall with diffuse functions, without extrapolating. Whatever the cluster leaves out, such as most of a molecule's binding by dispersion, stays the hybrid's. As a test of the cut, the change from r²SCAN+rVV10 to ωB97M-V in the barrier differs by 0.01 eV between cluster and slab, or 1% of that value.", "zero_point_terms": "They are harmonic, from the vibrations of 19 atoms at and around the reacting bonds, with all the others held. Each is for r²SCAN+rVV10's own states, and needn't suit a method whose value is between others.", "warnings": "The optimiser's points go through the program's interface for dynamics, which can warn of a trajectory's energy whenever the search jumps to an unrelated structure. A real change of electronic state at a given structure shows against its single point, and is then listed as a doubt."}, "known_errors": ["This sort of step missed our check against measurements. Against 4 measured apparent activation energies, of silanes with silica's OH and of water with Al–CH₃, with zero-point terms added, r²SCAN+rVV10 was off by 0.27 eV on average (31% of their mean size), and too low in 2. On the same structures the error was 0.26 eV (30%) in HSE06-D3(BJ), 0.28 eV (33%) in rev-vdW-DF2, 0.48 eV (56%) in RPBE. Of 5 differences over 0.3 eV between those cases, r²SCAN+rVV10 had the right sign in 3, and was off by 0.45 eV (55%) on average. One reference was measured in supercritical CO₂, and one is our slope through two measured rates. No barrier of a metal precursor, or on a nitride, was checked. As a rough test of energies, one molecule's ligand exchanges in r²SCAN+rVV10 released this share of a whole cycle's measured heat, which includes the film's condensation: 72% for Al₂O₃.", "In 97 random steps of this kind, searched with one potential, a second search with twice the tries found a path more than 0.1 eV lower, or one with no barrier, in 16, where barriers averaged 0.9 eV. Three slower ones hadn't ended, and neither search can find a mechanism that wasn't among its routes.", "On our structures, mostly of non-metals, VASP's single points repeated 133 of r²SCAN+rVV10's barriers to 0.008 eV on average (1% of their mean size), and 159 reaction energies to 0.012 eV (1%). A finer k-mesh moved such values by under 0.01 eV on average (under 1%), and by 0.17 eV at most.", "Energies are electronic ones, extrapolated to no smearing, with no zero-point, thermal or entropy terms and no spin–orbit coupling. They hold for this slab and coverage, and the slab's size wasn't varied for this case."], "reacting_bonds": {"site_and_mechanism": "at an OH bonded to one Si, with that group's own hydrogen, from a start that also touches an OH bonded to one Si", "bonds_to_form": ["H130–C149", "In148–O123"], "bonds_to_break": ["O123–H130", "In148–C149"], "pairs_that_the_search_drew_together": ["In148–O134"]}, "outcome": "One saddle was found on the path.", "values": [{"quantity": "barrier", "definition": "The energy of the saddle less that of the path's start.", "eV": {"r²SCAN+rVV10": 0.53, "CCSD(T) on a cluster": 0.69, "HSE06-D3(BJ)": 0.57, "rev-vdW-DF2": 0.46, "RPBE": 0.45, "ωB97M-V": 0.68}, "agreement": "The slab's 4 methods with dispersion span 0.22 eV, or 42% of r²SCAN+rVV10's value.", "zero_point_term_to_add_eV": {"r²SCAN+rVV10": -0.08}}, {"quantity": "saddle's energy from the gas", "definition": "The energy of the saddle less that of the reactants apart. It's negative where the saddle lies below the gas's level.", "eV": {"r²SCAN+rVV10": -0.26, "CCSD(T) on a cluster": -0.04, "HSE06-D3(BJ)": -0.16, "rev-vdW-DF2": -0.1, "RPBE": 0.8, "ωB97M-V": -0.06}, "agreement": "The slab's 4 methods with dispersion agree on the sign, and span 0.20 eV, or 77% of r²SCAN+rVV10's value. RPBE, without dispersion, has the opposite sign to r²SCAN+rVV10.", "zero_point_term_to_add_eV": {"r²SCAN+rVV10": -0.05}}, {"quantity": "reverse barrier", "definition": "The energy of the saddle less that of the path's end.", "eV": {"r²SCAN+rVV10": 1.99, "CCSD(T) on a cluster": 2.14, "HSE06-D3(BJ)": 1.96, "rev-vdW-DF2": 1.91, "RPBE": 1.85, "ωB97M-V": 2.08}, "agreement": "The slab's 4 methods with dispersion span 0.17 eV, or 9% of r²SCAN+rVV10's value.", "zero_point_term_to_add_eV": {"r²SCAN+rVV10": -0.1}}, {"quantity": "largest rise", "definition": "Each method's own largest rise from one state to a later one, between the reactants and the products, among the states that it calculated. In r²SCAN+rVV10 it's from the path's start to the saddle.", "eV": {"r²SCAN+rVV10": 0.53, "CCSD(T) on a cluster": 0.69, "HSE06-D3(BJ)": 0.57, "rev-vdW-DF2": 0.46, "RPBE": 0.8, "ωB97M-V": 0.68}, "agreement": "The slab's 4 methods with dispersion span 0.22 eV, or 42% of r²SCAN+rVV10's value.", "zero_point_term_to_add_eV": {"r²SCAN+rVV10": -0.08}}, {"quantity": "adsorption energy", "definition": "The energy of the path's start less that of the reactants apart. It's negative where the gas binds, before it reacts. Only places near the reacting sites were searched.", "eV": {"r²SCAN+rVV10": -0.79, "CCSD(T) on a cluster": -0.72, "HSE06-D3(BJ)": -0.73, "rev-vdW-DF2": -0.57, "RPBE": 0.35, "ωB97M-V": -0.74}, "agreement": "The slab's 4 methods with dispersion agree on the sign, and span 0.22 eV, or 28% of r²SCAN+rVV10's value. RPBE, without dispersion, has the opposite sign to r²SCAN+rVV10.", "zero_point_term_to_add_eV": {"r²SCAN+rVV10": 0.03}}, {"quantity": "reaction energy", "definition": "The energy of the products apart less that of the reactants apart. It's negative where the step releases energy. The surface after was relaxed from this path's end, and may not be in its lowest form.", "eV": {"r²SCAN+rVV10": -2.08, "CCSD(T) on a cluster": -2.01, "HSE06-D3(BJ)": -1.95, "rev-vdW-DF2": -1.88, "RPBE": -1.15, "ωB97M-V": -1.98}, "agreement": "The slab's 4 methods with dispersion agree on the sign, and span 0.20 eV, or 10% of r²SCAN+rVV10's value. RPBE, without dispersion, has the same sign as r²SCAN+rVV10.", "zero_point_term_to_add_eV": {"r²SCAN+rVV10": 0.02}}, {"quantity": "reaction energy before anything leaves", "definition": "The energy of the path's end less that of the reactants apart.", "eV": {"r²SCAN+rVV10": -2.25, "CCSD(T) on a cluster": -2.17, "HSE06-D3(BJ)": -2.12, "rev-vdW-DF2": -2.02, "RPBE": -1.04, "ωB97M-V": -2.14}, "agreement": "The slab's 4 methods with dispersion agree on the sign, and span 0.23 eV, or 10% of r²SCAN+rVV10's value. RPBE, without dispersion, has the same sign as r²SCAN+rVV10.", "zero_point_term_to_add_eV": {"r²SCAN+rVV10": 0.05}}, {"quantity": "desorption energy of what leaves", "definition": "The energy of the products apart less that of the path's end. It includes the surface's relaxation afterwards, and no barrier to it was searched for.", "eV": {"r²SCAN+rVV10": 0.16, "CCSD(T) on a cluster": 0.17, "HSE06-D3(BJ)": 0.17, "rev-vdW-DF2": 0.14, "RPBE": -0.1, "ωB97M-V": 0.17}, "agreement": "The slab's 4 methods with dispersion agree on the sign, and span 0.03 eV, or 19% of r²SCAN+rVV10's value. RPBE, without dispersion, has the opposite sign to r²SCAN+rVV10.", "zero_point_term_to_add_eV": {"r²SCAN+rVV10": -0.02}}], "rate_constants": {"about": "log₁₀ of rates in s⁻¹ over one saddle at one site, by harmonic transition-state theory. Each takes its method's energies, and r²SCAN+rVV10's quantum vibrations of the atoms that the zero-point terms cover, with those under 50 cm⁻¹ raised to that. The spread is that of the methods with dispersion. It isn't the whole error, since tunnelling, other paths, anharmonic motion and the other atoms' entropy are left out. None is given where a barrier is too low for the theory, or from a molecule that the method binds by under 3kT. They haven't been checked against measurements, and aren't rates of growth or etching.", "tables": [{"of": "From the gas over the saddle. It's for a free site and an ideal gas at 1 Torr, and holds while adsorbed molecules mostly desorb again. None is given where they would mostly fill the site.", "rates": [{"celsius": 100, "log10_per_second": {"r²SCAN+rVV10": 3.8, "CCSD(T) on a cluster": 0.8, "HSE06-D3(BJ)": 2.4, "rev-vdW-DF2": 1.7, "RPBE": -10.6, "ωB97M-V": 1.1}, "spread_in_decades": 3.0}, {"celsius": 200, "log10_per_second": {"r²SCAN+rVV10": 3.0, "CCSD(T) on a cluster": 0.6, "HSE06-D3(BJ)": 1.9, "rev-vdW-DF2": 1.3, "RPBE": -8.3, "ωB97M-V": 0.9}, "spread_in_decades": 2.4}, {"celsius": 300, "log10_per_second": {"r²SCAN+rVV10": 2.5, "CCSD(T) on a cluster": 0.5, "HSE06-D3(BJ)": 1.6, "rev-vdW-DF2": 1.1, "RPBE": -6.8, "ωB97M-V": 0.8}, "spread_in_decades": 2.0}, {"celsius": 400, "log10_per_second": {"r²SCAN+rVV10": 2.2, "CCSD(T) on a cluster": 0.5, "HSE06-D3(BJ)": 1.4, "rev-vdW-DF2": 1.0, "RPBE": -5.8, "ωB97M-V": 0.7}, "spread_in_decades": 1.7}]}, {"of": "From the path's start over the saddle. The molecule can desorb instead, so this doesn't rank gases by how readily they react.", "rates": [{"celsius": 100, "log10_per_second": {"r²SCAN+rVV10": 6.3, "CCSD(T) on a cluster": 4.1, "HSE06-D3(BJ)": 5.6, "rev-vdW-DF2": 7.1, "RPBE": null, "ωB97M-V": 4.2}, "spread_in_decades": 3.0}, {"celsius": 200, "log10_per_second": {"r²SCAN+rVV10": 7.6, "CCSD(T) on a cluster": 5.9, "HSE06-D3(BJ)": 7.1, "rev-vdW-DF2": 8.2, "RPBE": null, "ωB97M-V": 5.9}, "spread_in_decades": 2.3}, {"celsius": 300, "log10_per_second": {"r²SCAN+rVV10": 8.4, "CCSD(T) on a cluster": 7.0, "HSE06-D3(BJ)": 8.0, "rev-vdW-DF2": 9.0, "RPBE": null, "ωB97M-V": 7.1}, "spread_in_decades": 2.0}, {"celsius": 400, "log10_per_second": {"r²SCAN+rVV10": 9.0, "CCSD(T) on a cluster": 7.8, "HSE06-D3(BJ)": 8.6, "rev-vdW-DF2": 9.5, "RPBE": null, "ωB97M-V": 7.8}, "spread_in_decades": 1.7}]}, {"of": "Backwards from the path's end over the saddle. The molecule can desorb instead, so this doesn't rank gases by how readily they react.", "rates": [{"celsius": 100, "log10_per_second": {"r²SCAN+rVV10": -14.4, "CCSD(T) on a cluster": -16.4, "HSE06-D3(BJ)": -14.0, "rev-vdW-DF2": -13.3, "RPBE": null, "ωB97M-V": -15.6}, "spread_in_decades": 3.1}, {"celsius": 200, "log10_per_second": {"r²SCAN+rVV10": -9.0, "CCSD(T) on a cluster": -10.6, "HSE06-D3(BJ)": -8.8, "rev-vdW-DF2": null, "RPBE": null, "ωB97M-V": -10.0}}]}]}, "notes": ["A separate search over sites and conformers found no product of this equation alone that lies more than 0.05 eV below this path's."], "states": {"about": "All of these are r²SCAN+rVV10's, unless a key names another method. An atom's number is its place in the cell, and a bonded neighbour is any atom within about 1.3 times the sum of the covalent radii, which at a saddle can be a mere contact. Energies count from the surface before the step, with any arriving gas far away. An imaginary wavenumber is from DFT's curvature along a direction that the optimiser's model gave, so its size is a lower limit. Stiff vibrations are the harmonic ones above 1300 cm⁻¹, of the atoms around the reacting bonds alone. A slab's gap and edges are those of the whole thin slab at its k-points, surface states and underside included, so they aren't the material's own. Where a molecule has no bound empty level, its LUMO is a state of its box. The dipole is the whole cell's, and is positive where its positive end is on top.", "in_order": [{"state": "the surface before the step", "is": "a minimum", "lengths_Å": {"O123–H130": 0.97}, "stiff_vibrations_per_cm": [3461, 3596], "bonded_neighbours_Å": {"O123": "H130 0.97, Si88 1.64", "H130": "O123 0.97", "O134": "H141 0.98, Si86 1.62"}, "bader_charges_e": {"O123": -1.47, "H130": 0.64, "O134": -1.5}, "gap_eV": {"r²SCAN+rVV10": 6.47, "HSE06-D3(BJ)": 7.65}, "band_edges_from_the_vacuum_eV": {"r²SCAN+rVV10": {"highest_filled": -8.38, "lowest_empty": -1.91}, "HSE06-D3(BJ)": {"highest_filled": -9.3, "lowest_empty": -1.64}}, "dipole_e_Å": -0.06}, {"state": "the arriving gas", "is": "a molecule of InC₃H₉", "lengths_Å": {"In148–C149": 2.17}, "bonded_neighbours_Å": {"In148": "C149 2.17, C153 2.17, C157 2.17", "C149": "H152 1.09, H151 1.09, H150 1.09, In148 2.17"}, "bader_charges_e": {"In148": 1.23, "C149": -0.38}, "homo_lumo_gap_eV": {"r²SCAN+rVV10": 4.75, "HSE06-D3(BJ)": 5.39}}, {"state": "the path's start", "is": "a minimum", "energy_eV": -0.79, "lengths_Å": {"H130–C149": 2.21, "In148–O123": 3.6, "O123–H130": 0.97, "In148–C149": 2.21, "In148–O134": 2.42}, "bonded_neighbours_Å": {"O123": "H130 0.97, Si88 1.63", "H130": "O123 0.97", "O134": "H141 0.99, Si86 1.63, In148 2.42", "In148": "C157 2.16, C153 2.18, C149 2.21, O134 2.42", "C149": "H151 1.09, H152 1.09, H150 1.09, In148 2.21"}, "bader_charges_e": {"O123": -1.46, "H130": 0.62, "O134": -1.51, "In148": 1.29, "C149": -0.41, "sum over the atoms from the gas": 0.0}, "gap_eV": {"r²SCAN+rVV10": 4.2, "HSE06-D3(BJ)": 4.99}, "dipole_e_Å": -0.07}, {"state": "the saddle", "is": "a saddle", "energy_eV": -0.26, "lengths_Å": {"H130–C149": 1.57, "In148–O123": 2.54, "O123–H130": 1.1, "In148–C149": 2.37, "In148–O134": 2.81}, "angles_deg": {"O123–H130–C149": 174, "In148–C149–H130": 63, "H130–O123–In148": 57, "C149–In148–O123": 66}, "imaginary_wavenumber_per_cm": 386, "bonded_neighbours_Å": {"O123": "H130 1.10, Si88 1.63, In148 2.54", "H130": "O123 1.10, In148 2.16", "O134": "H141 0.98, Si86 1.62", "In148": "C157 2.14, C153 2.14, C149 2.37, H130 2.16, O123 2.54", "C149": "H150 1.09, H152 1.09, H151 1.10, In148 2.37"}, "bader_charges_e": {"O123": -1.5, "H130": 0.54, "O134": -1.51, "In148": 1.35, "C149": -0.46}, "gap_eV": {"r²SCAN+rVV10": 4.33, "HSE06-D3(BJ)": 5.14}, "dipole_e_Å": 0.15}, {"state": "the path's end", "is": "a minimum", "energy_eV": -2.25, "lengths_Å": {"H130–C149": 1.09, "In148–O123": 2.12, "O123–H130": 2.77, "In148–C149": 4.23, "In148–O134": 2.37}, "bonded_neighbours_Å": {"O123": "Si88 1.59, In148 2.12", "H130": "C149 1.09", "O134": "H141 0.99, Si86 1.64, In148 2.37", "In148": "O123 2.12, O134 2.37, C157 2.14, C153 2.14", "C149": "H150 1.09, H130 1.09, H152 1.09, H151 1.09"}, "bader_charges_e": {"O123": -1.55, "H130": 0.0, "O134": -1.5, "In148": 1.45, "C149": 0.01}, "gap_eV": {"r²SCAN+rVV10": 5.15, "HSE06-D3(BJ)": 5.95}, "dipole_e_Å": 0.21}, {"state": "the surface after the step", "is": "a minimum", "lengths_Å": {"In148–O123": 2.12, "In148–O134": 2.37}, "bonded_neighbours_Å": {"O123": "Si88 1.60, In148 2.12", "O134": "H141 0.99, Si86 1.64, In148 2.37", "In148": "O123 2.12, O134 2.37, C153 2.14, C157 2.14"}, "bader_charges_e": {"O123": -1.55, "O134": -1.5, "In148": 1.45}, "gap_eV": {"r²SCAN+rVV10": 5.16, "HSE06-D3(BJ)": 5.96}, "band_edges_from_the_vacuum_eV": {"r²SCAN+rVV10": {"highest_filled": -6.74, "lowest_empty": -1.59}, "HSE06-D3(BJ)": {"highest_filled": -7.28, "lowest_empty": -1.32}}, "dipole_e_Å": 0.21}, {"state": "the leaving gas", "is": "a molecule of CH₄", "lengths_Å": {"H130–C149": 1.09}, "bonded_neighbours_Å": {"H130": "C149 1.09", "C149": "H152 1.09, H130 1.09, H150 1.09, H151 1.09"}, "bader_charges_e": {"H130": 0.0, "C149": 0.02}, "homo_lumo_gap_eV": {"r²SCAN+rVV10": 9.74, "HSE06-D3(BJ)": 10.18}}]}, "structures": {"about": "Positions in Å of the reacting groups and the atoms that hold them, with the vacuum along +z. The slab is periodic in its plane, so two bonded atoms may be printed a cell apart. The minima and saddles are r²SCAN+rVV10's.", "the path's start": "Si86 1.46 4.09 14.27; Si88 6.25 2.46 14.32; O123 5.52 3.42 15.42; H130 4.94 3.01 16.08; O134 1.98 2.79 15.10; H141 1.65 1.86 15.02; In148 2.58 2.95 17.44; C149 4.09 1.35 17.27; H150 4.18 1.00 16.24; H151 3.72 0.51 17.86; H152 5.09 1.59 17.65; C153 3.28 5.02 17.32; H154 3.41 5.30 16.27; H155 4.24 5.15 17.81; H156 2.56 5.70 17.76; C157 0.61 2.41 18.15; H158 -0.14 3.07 17.71; H159 0.38 1.38 17.87; H160 0.54 2.49 19.23", "the saddle": "Si86 1.51 4.08 14.30; Si88 6.23 2.48 14.30; O123 5.45 3.41 15.38; H130 5.78 3.40 16.43; O134 2.11 2.83 15.12; H141 1.74 1.92 15.15; In148 3.84 3.08 17.33; C149 6.11 3.39 17.96; H150 6.79 2.53 17.92; H151 5.75 3.43 19.00; H152 6.69 4.31 17.84; C153 3.01 5.04 17.48; H154 3.31 5.61 16.59; H155 3.42 5.54 18.35; H156 1.92 5.03 17.53; C157 3.65 0.96 17.51; H158 2.62 0.62 17.55; H159 4.14 0.51 16.64; H160 4.19 0.63 18.40", "the path's end": "Si86 1.48 4.11 14.28; Si88 6.19 2.56 14.32; O123 5.36 3.52 15.29; H130 7.59 4.27 16.75; O134 2.10 2.84 15.12; H141 1.74 1.92 15.11; In148 3.84 3.13 16.71; C149 7.90 3.82 17.69; H150 8.31 2.82 17.50; H151 7.03 3.73 18.34; H152 8.65 4.44 18.16; C153 3.32 5.11 17.33; H154 3.17 5.73 16.44; H155 4.14 5.54 17.91; H156 2.41 5.13 17.92; C157 4.08 1.09 17.29; H158 3.19 0.70 17.77; H159 4.30 0.50 16.41; H160 4.93 1.01 17.98"}, "run_times": ["search for the step's paths with the learned potential PET-MAD and D3(BJ) (160 atoms): 4,967 s on 16 vCPUs (AMD EPYC).", "first guesses at the step's saddles with the learned potential PET-MAD and D3(BJ) (160 atoms): 472 s on 16 vCPUs (Intel Xeon).", "searches for saddles and their ends with a learned potential, and not DFT, 3 runs (160 atoms): 30 to 164 s each on one shared H100.", "turning groups about their bonds, with no energies: 3 s on 4 vCPUs (AMD EPYC).", "relaxations with a learned potential, and not DFT, 2 runs (155 to 160 atoms): 19 to 48 s each on one shared H100.", "checks of the proposed structures with the learned potential PET-MAD and D3(BJ), 2 runs (160 atoms): 81 to 302 s each on 8 vCPUs (Intel Xeon).", "r²SCAN+rVV10 relaxation in our DFT code, with the learned potential PET-MAD choosing the steps, 10 runs (147 to 160 atoms): 51 to 327 s each on 16 vCPUs (AMD EPYC, Intel Xeon).", "r²SCAN+rVV10 single point in our DFT code, with a search for lower electronic states, 13 runs (147 to 160 atoms): 64 to 214 s each on 16 vCPUs (AMD EPYC, Intel Xeon, Intel Xeon 6975P-C).", "r²SCAN+rVV10 relaxation of a molecule in our DFT code, with the learned potential PET-MAD choosing the steps, 3 runs (5 to 13 atoms): 16 to 55 s each on 8 vCPUs (AMD EPYC, Intel Xeon).", "r²SCAN+rVV10 single point of a molecule in our DFT code, with a search for lower electronic states, 3 runs (5 to 13 atoms): 23 to 29 s each on 8 vCPUs (AMD EPYC, AMD EPYC 9755).", "r²SCAN+rVV10 search for saddles and their ends in our DFT code, with the learned potential PET-MAD choosing the steps (160 atoms): 5,460 s on 16 vCPUs (Intel Xeon).", "search for the lowest product with the learned potential PET-MAD and D3(BJ) (160 atoms): 625 s on 16 vCPUs (AMD EPYC).", "rev-vdW-DF2 single point of a molecule in our DFT code, with a search for lower electronic states, 2 runs (5 to 13 atoms): 19 to 50 s each on 8 vCPUs (AMD EPYC, Intel Xeon).", "RPBE single point of a molecule in our DFT code, with a search for lower electronic states, 2 runs (5 to 13 atoms): 10 to 12 s each on 8 vCPUs (AMD EPYC).", "HSE06-D3(BJ) single point of a molecule in our DFT code, with a search for lower electronic states, 2 runs (5 to 13 atoms): 17 to 27 s each on 8 vCPUs (AMD EPYC).", "ωB97M-V single point of a molecule in our DFT code, with a search for lower electronic states, 2 runs (5 to 13 atoms): 50 to 71 s each on 8 vCPUs (AMD EPYC).", "rev-vdW-DF2 single point in our DFT code, with a search for lower electronic states (147 atoms): 57 s on 16 vCPUs (AMD EPYC).", "RPBE single point in our DFT code, with a search for lower electronic states (147 atoms): 59 s on 16 vCPUs (AMD EPYC).", "HSE06-D3(BJ) single point in our DFT code, with a search for lower electronic states (147 atoms): 14 s on one H200.", "ωB97M-V single point in our DFT code, with a search for lower electronic states (147 atoms): 27 s on one H200.", "rev-vdW-DF2 single points on 4 structures in our DFT code, with a search for lower electronic states (160 atoms): 469 s on 16 vCPUs (Intel Xeon).", "RPBE single points on 4 structures in our DFT code, with a search for lower electronic states (160 atoms): 385 s on 16 vCPUs (Intel Xeon).", "HSE06-D3(BJ) single points on 4 structures in our DFT code, with a search for lower electronic states (160 atoms): 59 s on one H100.", "ωB97M-V single points on 4 structures in our DFT code, with a search for lower electronic states (160 atoms): 117 s on one H100.", "r²SCAN+rVV10 force constants by finite differences in our DFT code, 5 runs (147 to 160 atoms): 755 to 1,985 s each on 16 vCPUs (AMD EPYC, Intel Xeon).", "r²SCAN+rVV10 force constants by finite differences in our DFT code, 2 runs (5 to 13 atoms): 90 to 747 s each on 8 vCPUs (AMD EPYC, Intel Xeon).", "single points of a molecule or a capped cluster in HSE06-D3(BJ), ωB97M-V, r²SCAN+rVV10, in a triple-zeta basis, in our DFT code, 7 runs (5 to 25 atoms): 5 to 25 s each on 8 vCPUs (AMD EPYC, AMD EPYC 9755).", "CCSD(T) of a molecule or a capped cluster in a triple-zeta basis, with MP2 in a quadruple-zeta one, in our DFT code, 3 runs (5 to 13 atoms): 5 to 63 s each on 8 vCPUs (AMD EPYC, AMD EPYC 9755).", "CCSD(T) of a molecule or a capped cluster in a triple-zeta basis, with MP2 in a quadruple-zeta one, in our DFT code, 4 runs (20 to 25 atoms): 149 to 543 s each on 16 vCPUs (AMD EPYC 9755, Intel Xeon, Intel Xeon 6975P-C)."]}